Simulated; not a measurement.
{"material": "amorphous SiO₂/largely crystalline HfO₂ with an oxide layer of 50% Sn and 50% Ti, at 10.9×10¹⁴ cations/cm²", "family": "thinner and thicker dipole layers between amorphous silica and largely crystalline hafnia", "design": {"dopant": "Ti", "codopant": "Sn", "share": 50, "cations": 12}, "added_cations_1e14_per_cm2": {"Sn": 5.44, "Ti": 5.44}, "method": "Learned potentials made this structure. NEP89 quenched the two films, and PET-MAD relaxed them, and then, with every mass set to 25 u, melted the middle of the stack at 5000 K, held it at 3200 K for 4.5 ps, cooled it to 1400 K in 9 ps and then to 100 K, and relaxed it. r²SCAN at 500 eV (PAW, Γ point, dipole correction) then relaxed it for up to 12 steps, towards 0.12 eV/Å. Atoms tagged 0 stayed where the potentials put them, and those tagged 2 moved as one body. The undoped stacks' and crystalline oxides' values were calculated beforehand in the DFT code, with the same PAW files. A threshold shift is the vacuum step of a blank, which is the same stack with a layer of HfO₂, less this stack's. The blank's layer has as many cations as this one. What HSE06 adds to the blank is taken from a blank with eight. No cell was tested for whether bonds still join the silica to the hafnia.", "check_against_measurements": "At this dose the method failed its check. With La, Al and Y, mean shifts from the blank were 0.37 V off, where predicting no shift gives 0.29, though the three came out in the measured order. From the stack with no layer, which wasn't the check's zero, they were 0.20 V off. The measured values were interpolated or scaled from other doses, and the other elements and quantities are unchecked at this one. No measured shift was compared for Sn. Measured with Ti alone, in other stacks: about +0.25 V for 1 nm of its oxide (Maeng et al., Applied Physics Letters 96, 082905, 2010).", "limits": "There is no silicon channel, gate metal or fixed charge, and the layer was put at the interface by hand. The potentials have no explicit long-range electrostatics. PET-MAD's energies favour large dipoles more than r²SCAN's do, so it probably exaggerates differences between layers. The slab's free faces can set its gap. The melt's height is fixed by an assumed volume for each oxide, which the added thickness mostly repeats.", "note": "This is one small glass. Its step scatters from glass to glass by 0.6 to 1.2 V, depending on the layer, so only the mean of many is a prediction. A state's shares are as the DFT code divides it among the atoms, and another division would give other shares.", "zero_of_the_shifts": "The blank only adds HfO₂ to HfO₂, which should shift nothing, yet its vacuum step lies 0.41 ± 0.05 V from that of the stack with no layer, for an unknown cause. So the zero of these shifts is unsure by about that much, and those from the blank were mostly more negative than the measured ones. This layer's mean shift is negative from the blank and positive from the stack with no layer, so the calculation doesn't show which way it moves a threshold.", "threshold_shift_of_all_cells_V": {"mean": -0.137, "standard_error": 0.065, "cells": 120, "mean_from_the_stack_with_no_layer": 0.294}, "r2SCAN": {"vacuum_step_hafnia_less_silica_eV": -1.417, "slab_gap_eV": 2.766, "highest_filled_state_shares": {"O": 0.96, "Si": 0.0, "Hf": 0.04, "Sn": 0.0, "Ti": 0.0}, "lowest_empty_state_shares": {"O": 0.34, "Si": 0.0, "Hf": 0.02, "Sn": 0.19, "Ti": 0.45}, "threshold_shift_V": -0.529, "largest_force_left_eV_per_angstrom": 0.235, "dopants": {"Sn": {"effective_coordination_number": 5.1, "oxygen_bond_angstrom": 2.041, "share_of_its_oxygens_on_Si": 0.22, "share_of_its_oxygens_on_Hf": 0.48}, "Ti": {"effective_coordination_number": 4.52, "oxygen_bond_angstrom": 1.88, "share_of_its_oxygens_on_Si": 0.23, "share_of_its_oxygens_on_Hf": 0.36}}, "Si_O_Si_bridges": 42, "oxygens_on_one_Si": 12, "O_O_bonds": 0}, "structure_from_the_learned_potentials": {"cell_angstrom": [10.5, 10.5, 30.0], "elements": "O O O O O Si O Si O O O O Si O Si O Si O Si O O O O Si O Si Si Si O Si O O O Si O Si Si O Si Si O O Si O O Si O Si O O O O O O O Si Si O O O O Si O O O O O O Si O O Si O O O O Hf O Hf Hf Hf Hf O O O O O O O Hf O O O O O O Hf O Hf Hf O O O O O O Hf O O O O Hf O Hf O O O Hf O Hf O O O O Hf O O O O O Hf Hf Hf O O Hf Hf O O Hf O Hf Hf Hf O O Sn Sn Ti O O O O Ti Ti O O O O Sn O O O Sn O Ti O O O Ti O Ti Sn O O O O Sn O O", "tags": "111010001010100110011111111010010001111111010010001100111010000001000010112111222221212221211121221211112122112121212222221122122212111112112112111111111111111111111111111111111111", "positions_angstrom": [[4.207, 1.905, 9.998], [2.089, 7.752, 9.728], [6.918, 6.225, 12.554], [7.817, 4.798, 7.91], [0.184, 7.204, 11.839], [1.522, 1.25, 6.159], [5.402, 3.393, 7.653], [4.64, 0.647, 6.29], [1.4, 9.0, 16.275], [2.52, 8.545, 5.339], [4.164, 4.83, 9.717], [1.077, 5.396, 6.64], [4.537, 0.462, 9.369], [9.558, 6.74, 7.871], [8.636, 4.002, 6.754], [9.476, 1.056, 9.309], [1.672, 7.612, 11.278], [3.071, 0.876, 6.045], [10.462, 2.067, 8.513], [5.152, 6.988, 10.794], [2.187, 4.05, 16.768], [7.543, 6.551, 9.804], [6.402, 8.025, 14.797], [10.3, 7.13, 13.442], [9.271, 2.731, 11.354], [1.548, 0.023, 12.386], [6.708, 10.016, 11.444], [1.106, 8.886, 6.056], [0.588, 4.452, 12.077], [4.436, 5.568, 5.658], [0.708, 10.421, 5.596], [0.664, 3.002, 9.677], [4.964, 9.688, 5.657], [10.241, 6.297, 6.452], [1.336, 2.779, 5.554], [8.673, 5.759, 15.469], [4.155, 5.752, 11.086], [7.989, 0.499, 11.421], [3.736, 2.165, 11.523], [9.376, 1.159, 10.952], [2.623, 6.279, 11.575], [9.582, 5.042, 9.914], [2.011, 4.146, 6.186], [0.182, 0.415, 11.579], [1.316, 8.785, 7.683], [4.153, 4.334, 8.138], [2.517, 3.39, 14.172], [5.995, 3.208, 6.129], [0.04, 7.7, 5.674], [4.352, 5.691, 7.279], [9.392, 8.461, 13.813], [5.924, 10.246, 12.836], [7.597, 3.036, 6.023], [9.241, 5.176, 5.784], [3.166, 10.088, 9.366], [10.295, 3.869, 10.775], [6.763, 7.022, 11.147], [9.753, 3.099, 7.495], [7.274, 8.526, 11.371], [5.626, 4.54, 5.264], [3.855, 8.33, 7.578], [4.02, 8.399, 5.948], [4.667, 7.1, 5.212], [5.421, 1.825, 5.525], [1.115, 1.322, 7.704], [5.718, 10.251, 10.191], [2.792, 3.655, 7.539], [5.012, 0.698, 7.875], [2.661, 8.774, 8.6], [3.067, 4.83, 5.144], [4.426, 5.206, 12.65], [8.626, 5.834, 8.84], [3.939, 0.574, 19.261], [3.353, 5.313, 18.957], [2.205, 1.989, 24.855], [0.363, 5.442, 19.162], [3.879, 9.436, 20.693], [5.646, 8.353, 20.533], [7.454, 8.386, 24.428], [2.203, 5.8, 23.332], [0.454, 8.387, 24.43], [0.454, 3.136, 24.43], [7.454, 6.913, 23.04], [9.125, 8.213, 20.951], [0.453, 9.638, 22.845], [0.44, 0.25, 19.228], [0.455, 1.665, 23.04], [5.705, 7.241, 24.854], [0.455, 4.388, 22.847], [2.057, 6.877, 19.408], [9.202, 9.68, 24.801], [2.142, 8.277, 20.94], [3.761, 8.07, 19.076], [6.781, 2.414, 16.924], [9.203, 1.989, 24.854], [9.4, 3.07, 20.961], [3.955, 8.386, 24.431], [7.453, 1.664, 23.04], [5.815, 1.604, 19.666], [5.703, 5.8, 23.332], [2.475, 3.014, 20.644], [2.307, 6.769, 17.151], [5.655, 2.912, 21.195], [7.461, 0.271, 19.286], [2.204, 7.24, 24.856], [9.098, 5.592, 21.153], [5.703, 0.551, 23.329], [9.204, 7.239, 24.855], [5.675, 0.238, 21.217], [3.727, 8.901, 14.958], [3.952, 4.386, 22.849], [8.254, 1.522, 15.943], [7.453, 9.637, 22.844], [0.252, 3.353, 17.04], [3.952, 9.636, 22.846], [2.16, 0.274, 21.174], [2.201, 9.681, 24.804], [2.203, 0.551, 23.33], [0.454, 6.914, 23.041], [9.204, 0.551, 23.329], [5.704, 1.99, 24.854], [5.703, 4.432, 24.806], [5.763, 5.484, 21.124], [9.336, 10.156, 16.003], [7.454, 3.136, 24.43], [3.954, 1.664, 23.041], [9.22, 0.242, 21.21], [3.954, 6.912, 23.044], [7.452, 4.387, 22.847], [2.201, 4.431, 24.807], [7.452, 4.215, 20.776], [9.204, 5.8, 23.331], [7.429, 9.344, 20.695], [7.087, 5.254, 15.418], [7.488, 2.71, 19.461], [0.381, 9.349, 20.73], [4.146, 4.29, 20.637], [9.203, 4.429, 24.803], [8.675, 7.268, 16.151], [9.198, 1.574, 19.602], [5.704, 9.682, 24.803], [0.633, 4.159, 20.691], [9.149, 6.747, 19.476], [3.954, 3.135, 24.431], [9.294, 2.022, 17.635], [2.014, 8.999, 12.016], [2.11, 1.413, 19.418], [0.766, 0.281, 15.792], [2.39, 7.737, 15.505], [10.37, 2.107, 15.463], [2.047, 1.454, 16.965], [4.986, 3.376, 18.862], [2.836, 3.503, 11.479], [2.277, 4.511, 12.816], [5.322, 9.415, 15.566], [0.308, 7.952, 19.145], [2.195, 5.582, 21.165], [5.49, 8.979, 17.29], [1.347, 0.176, 13.951], [3.363, 2.582, 15.8], [2.809, 0.941, 11.979], [5.417, 6.099, 17.681], [5.004, 2.46, 12.457], [5.665, 6.148, 14.15], [7.006, 10.408, 15.342], [5.621, 7.712, 18.624], [9.382, 5.894, 14.003], [7.682, 2.321, 14.205], [3.958, 6.301, 15.255], [8.285, 8.788, 15.204], [0.621, 2.817, 19.035], [3.552, 5.398, 17.083], [6.005, 1.466, 13.79], [1.256, 6.994, 14.194], [9.476, 4.733, 16.419], [4.597, 1.081, 15.196], [7.724, 5.169, 18.881], [6.385, 4.246, 17.532], [7.493, 7.917, 18.994], [4.707, 4.004, 16.217]]}, "structure_after_r2SCAN": {"cell_angstrom": [10.5, 10.5, 30.0], "elements": "O O O O O Si O Si O O O O Si O Si O Si O Si O O O O Si O Si Si Si O Si O O O Si O Si Si O Si Si O O Si O O Si O Si O O O O O O O Si Si O O O O Si O O O O O O Si O O Si O O O O Hf O Hf Hf Hf Hf O O O O O O O Hf O O O O O O Hf O Hf Hf O O O O O O Hf O O O O Hf O Hf O O O Hf O Hf O O O O Hf O O O O O Hf Hf Hf O O Hf Hf O O Hf O Hf Hf Hf O O Sn Sn Ti O O O O Ti Ti O O O O Sn O O O Sn O Ti O O O Ti O Ti Sn O O O O Sn O O", "tags": "111010001010100110011111111010010001111111010010001100111010000001000010112111222221212221211121221211112122112121212222221122122212111112112112111111111111111111111111111111111111", "positions_angstrom": [[4.539, 1.649, 10.261], [2.145, 7.65, 9.638], [6.854, 5.933, 12.324], [7.817, 4.798, 7.91], [0.125, 7.09, 11.581], [1.522, 1.25, 6.159], [5.402, 3.393, 7.653], [4.64, 0.647, 6.29], [1.386, 8.519, 16.188], [2.52, 8.545, 5.339], [4.157, 4.75, 9.701], [1.077, 5.396, 6.64], [4.652, 0.315, 9.374], [9.558, 6.74, 7.871], [8.636, 4.002, 6.754], [9.527, 1.006, 9.294], [1.648, 7.488, 11.153], [3.071, 0.876, 6.045], [10.462, 2.067, 8.513], [5.091, 6.96, 10.743], [2.167, 3.489, 16.572], [7.506, 6.614, 9.693], [6.328, 7.779, 14.463], [10.226, 6.94, 13.163], [9.234, 2.646, 11.309], [1.532, -0.142, 12.398], [6.724, 9.873, 11.315], [1.106, 8.886, 6.056], [0.576, 4.369, 12.017], [4.436, 5.568, 5.658], [0.708, 10.421, 5.596], [0.643, 3.017, 9.655], [4.964, 9.688, 5.657], [10.241, 6.297, 6.452], [1.336, 2.779, 5.554], [8.576, 5.498, 15.073], [4.117, 5.703, 11.011], [8.024, 0.323, 11.312], [3.78, 1.98, 11.648], [9.387, 1.069, 10.932], [2.581, 6.161, 11.48], [9.496, 5.009, 9.947], [2.011, 4.146, 6.186], [0.181, 0.365, 11.627], [1.316, 8.785, 7.683], [4.153, 4.334, 8.138], [2.363, 3.104, 13.984], [5.995, 3.208, 6.129], [0.04, 7.7, 5.674], [4.352, 5.691, 7.279], [9.386, 8.291, 13.602], [5.777, 10.268, 12.549], [7.597, 3.036, 6.023], [9.241, 5.176, 5.784], [3.208, 10.056, 9.397], [10.23, 3.813, 10.752], [6.716, 6.928, 11.065], [9.753, 3.099, 7.495], [7.237, 8.375, 11.504], [5.626, 4.54, 5.264], [3.855, 8.33, 7.578], [4.02, 8.399, 5.948], [4.667, 7.1, 5.212], [5.421, 1.825, 5.525], [1.115, 1.322, 7.704], [5.867, 9.938, 9.95], [2.792, 3.655, 7.539], [5.012, 0.698, 7.875], [2.661, 8.774, 8.6], [3.067, 4.83, 5.144], [4.374, 5.037, 12.496], [8.626, 5.834, 8.84], [3.889, 0.013, 18.867], [3.353, 4.863, 18.559], [2.112, 1.468, 24.36], [0.222, 4.748, 18.547], [3.794, 8.912, 20.222], [5.552, 7.838, 20.045], [7.362, 7.866, 23.933], [2.11, 5.279, 22.838], [0.361, 7.867, 23.936], [0.362, 2.615, 23.935], [7.362, 6.392, 22.545], [9.036, 7.706, 20.456], [0.361, 9.117, 22.351], [0.348, -0.306, 18.596], [0.362, 1.144, 22.545], [5.613, 6.721, 24.359], [0.362, 3.867, 22.353], [2.005, 6.37, 18.954], [9.109, 9.16, 24.306], [2.051, 7.784, 20.457], [3.657, 7.575, 18.584], [6.708, 2.04, 16.229], [9.11, 1.468, 24.359], [9.263, 2.558, 20.507], [3.862, 7.865, 23.936], [7.36, 1.143, 22.545], [5.708, 1.057, 19.215], [5.611, 5.279, 22.837], [2.418, 2.503, 20.159], [2.136, 6.17, 16.762], [5.538, 2.387, 20.724], [7.382, -0.235, 18.778], [2.111, 6.719, 24.361], [9.048, 5.075, 20.645], [5.61, 0.03, 22.835], [9.111, 6.719, 24.361], [5.628, -0.302, 20.749], [3.657, 8.534, 14.697], [3.859, 3.865, 22.354], [8.443, 1.23, 15.57], [7.361, 9.116, 22.349], [0.151, 3.267, 16.906], [3.859, 9.115, 22.352], [2.013, -0.233, 20.66], [2.109, 9.16, 24.309], [2.111, 0.03, 22.836], [0.362, 6.394, 22.546], [9.111, 0.031, 22.834], [5.611, 1.47, 24.36], [5.611, 3.911, 24.311], [5.68, 4.972, 20.636], [9.308, 9.818, 15.889], [7.361, 2.615, 23.936], [3.862, 1.143, 22.546], [9.158, -0.263, 20.697], [3.861, 6.392, 22.549], [7.359, 3.866, 22.352], [2.108, 3.91, 24.312], [7.348, 3.701, 20.3], [9.112, 5.28, 22.836], [7.351, 8.846, 20.204], [7.02, 4.92, 15.047], [7.346, 2.187, 19.023], [0.279, 8.841, 20.206], [4.074, 3.751, 20.171], [9.111, 3.909, 24.309], [8.543, 6.956, 15.843], [9.088, 1.107, 19.12], [5.612, 9.161, 24.308], [0.529, 3.611, 20.247], [9.025, 6.236, 18.978], [3.861, 2.615, 23.937], [9.043, 2.072, 17.306], [1.957, 8.856, 11.922], [2.065, 0.882, 18.922], [0.779, -0.166, 15.834], [2.331, 7.343, 15.258], [10.541, 1.715, 15.45], [2.306, 0.819, 16.781], [4.902, 2.834, 18.352], [2.836, 3.274, 11.355], [2.271, 4.296, 12.683], [5.214, 9.168, 15.244], [0.221, 7.347, 18.694], [2.016, 5.074, 20.667], [5.445, 8.631, 16.94], [1.39, -0.159, 13.981], [3.254, 2.109, 15.476], [2.798, 0.779, 12.035], [5.366, 5.635, 17.244], [4.813, 2.415, 12.815], [5.613, 5.907, 13.917], [7.034, 10.122, 15.005], [5.535, 7.253, 18.16], [9.245, 5.725, 13.61], [7.91, 1.95, 13.805], [3.878, 5.96, 14.989], [8.219, 8.535, 14.952], [0.52, 2.196, 18.704], [3.507, 4.917, 16.687], [6.084, 1.282, 13.773], [1.158, 6.739, 13.937], [9.463, 4.482, 15.92], [4.587, 0.654, 15.022], [7.65, 4.642, 18.399], [6.303, 3.759, 17.075], [7.405, 7.415, 18.539], [4.612, 3.583, 15.757]]}, "run_times": ["melt and quench of 2 cells with the learned potential PET-MAD, 64 runs (180 atoms): 2,502 to 6,397 s each on 4 vCPUs (AMD EPYC, Intel Xeon).", "r²SCAN relaxation, 127 runs (180 atoms): 124 to 801 s each on 16 vCPUs (AMD EPYC, Intel Xeon).", "HSE06 single point, 4 runs (180 atoms): 538 to 1,555 s each on 16 vCPUs (AMD EPYC, Intel Xeon)."]}